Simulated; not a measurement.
{"formula": "Rb6ZnCoO5", "space_group": "Cm", "property": "relaxed structure and formation energy", "method": {"name": "r²SCAN+U (U = 2.3 eV on Co)", "program": "dft", "known_error": "On oxides and halides with a U in our tests, it missed measured formation enthalpies by 0.03 eV per atom and volumes by 1% on average. Its competing phases and elements may have used any of our builds. Put on one zero, their energies agreed within 0.13 meV per atom in nine of ten, but about one magnetic run in fifty ended in another state."}, "notes": ["A learned potential took the relaxation's first steps, and DFT finished it. No distortion of lower symmetry was looked for, except any that an order of spins or orbitals brings, so the crystal may be unstable against one.", "The hull is built from a list of measured and predicted phases of these elements, in the same method. Most of those were relaxed by a learned potential and then loosely by DFT, which in a few left the potential's cell as it was.", "The energies of the metals with a U, and of O₂, F₂ and Cl₂, each have a shift that is fitted to measured formation enthalpies.", "A label such as Rb1 counts that element's sites, in the structure's order.", "The formation energy is relative to bcc Rb, hcp Zn, Co's fitted energy and O₂'s fitted energy.", "Our list of phases has no other structure of this formula, so none was compared.", "In our tests on oxides, the gap in r²SCAN with a U missed measured ones by 0.5 eV on average, and was about as often too wide as too narrow.", "r²SCAN+U can choose the wrong magnetic order, or give one to a crystal that really has none."], "caution": "Some of these results are doubtful; see the notes after them.", "structure": {"cell": {"a": 7.105, "b": 11.893, "c": 6.874, "beta": 93.78}, "sites": [["Rb", "2a", 0, 0, 0], ["Rb", "2a", 0.2893, 0, 0.6365], ["Rb", "4b", 0.1398, 0.2895, 0.8273], ["Rb", "4b", 0.1435, 0.264, 0.3353], ["Zn", "2a", 0.8337, 0, 0.5229], ["Co", "2a", 0.4281, 0, 0.1487], ["O", "2a", 0.5909, 0, 0.3873], ["O", "4b", 0.3441, 0.136, 0.0573], ["O", "4b", 0.446, 0.3638, 0.6063]], "relaxed_in": "r²SCAN+U (U = 2.3 eV on Co)", "before_relaxation": {"source": "a calculated one from the Open Quantum Materials Database", "space_group": "Cm", "cell": {"a": 7.07, "b": 11.893, "c": 6.858, "beta": 92.84}, "sites": [["Rb", "2a", 0, 0, 0], ["Rb", "2a", 0.2962, 0, 0.6276], ["Rb", "4b", 0.1461, 0.2899, 0.8167], ["Rb", "4b", 0.1476, 0.2642, 0.3231], ["Zn", "2a", 0.8409, 0, 0.5108], ["Co", "2a", 0.4315, 0, 0.1367], ["O", "2a", 0.5955, 0, 0.373], ["O", "4b", 0.3478, 0.136, 0.0466], ["O", "4b", 0.4532, 0.3617, 0.5948]]}}, "values": {"formation_energy_eV_per_atom": -1.362, "energy_above_hull_meV_per_atom": 1, "band_gap_eV": 1.55, "gap_is_direct": false, "least_direct_gap_eV": 1.76, "density_g_per_cm3": 4.11, "volume_Å3_per_atom": 22.29, "magnetic_order": "ferromagnetic", "kind_of_order_is_decided_in_this_method": false, "net_moment_μB_per_formula_unit": 3.0, "dimensions_of_bonding": 3, "is_polar": true, "nearest_neighbours_Å": {"Co–O": 1.82, "Zn–O": 1.88, "Rb–O": 2.69}, "neighbours": {"Rb1": "4 O (2 at 2.94 and 2 at 3.16 Å) and 1 Co at 3.14 Å [RbO₄, all to one side, with angles of 62, 67, 83 and 117°]", "Rb2": "5 O (1 at 2.83, 2 at 2.92 and 2 at 3.31 Å) and 1 Zn at 3.28 Å", "Rb3": "4 O at 2.69 to 2.87 Å [RbO₄, with angles of 96 to 144°]", "Rb4": "5 O at 2.84 to 3.01 Å", "Zn": "3 O (2 at 1.88 and 1 at 1.91 Å) [ZnO₃ trigonal plane]", "Co": "3 O (2 at 1.82 and 1 at 1.94 Å) [CoO₃ trigonal plane]", "O1": "1 Zn at 1.91 Å, 1 Co at 1.94 Å (Zn–O–Co 152°) and 3 Rb (1 at 2.83 and 2 at 2.86 Å)", "O2": "1 Co at 1.82 Å and 6 Rb at 2.76 to 3.31 Å", "O3": "1 Zn at 1.88 Å and 6 Rb at 2.69 to 3.16 Å"}, "shortest_distances_of_other_pairs_Å": {"Rb–Rb": 3.34, "Zn–Co": 3.73}, "lowest_mixture_of_other_formulas": [{"formula": "Rb4CoO3", "space_group": "P-1", "share_of_atoms": 0.615, "formation_energy_eV_per_atom": -1.285, "structure_is_by_analogy": true}, {"formula": "Rb2ZnO2", "space_group": "P2_1/c", "share_of_atoms": 0.385, "formation_energy_eV_per_atom": -1.488, "structure_is_from": "the Materials Project"}], "energy_above_that_mixture_meV_per_atom": 1}, "notes_on_the_results": {"notes": ["Another state ties with parallel spins, which are shown by convention.", "The lowest orders that were compared lie within 1 meV per magnetic atom of each other, so in this method the crystal would order only below about 10 K, if at all, unless other pairs of spins couple more strongly.", "Through its 3 O, Zn shares a corner with 1 Co. Through its 3 O, Co shares a corner with 1 Zn. That count leaves out Rb.", "The magnetic order is undecided, since the lowest states are too close to rank with confidence.", "The gap depends on the order: in r²SCAN+U and on the same k-points, another state, with opposed spins and no net moment, has a gap that is 0.11 eV wider.", "Occupations of the d shells' natural orbitals, out of 1 for each spin, with U = 2.3 eV on Co: Co, majority 1.00 × 2, 0.99 × 2, 0.94 and minority 0.99, 0.86, 0.24, 0.18, 0.10.", "The electrons with a U may settle in several states, and this is the lowest that a search found in this cell.", "The band gap runs from the top of the valence bands at the zone-boundary point k = (0, 1, 0.5) in the minority spin to the bottom of the conduction bands at Γ in the other. The least direct gap within one spin lies at Γ. Here k is in the reciprocal axes of the conventional cell."]}, "run_times": {"relaxation_and_ground_state": ["The learned potential PET-OMat, first guess at the structure, which DFT may not use (13 atoms): 9 s on 4 vCPUs (Intel Xeon).", "r²SCAN+U single point, 15 runs: from 18 s (13 atoms, 3×3×3 k-mesh, light settings) to 51 s (26 atoms, 12 k-points, spin-polarised, light settings) on 4 vCPUs (Intel Xeon), summing to 7.9 min.", "r²SCAN+U single point, 5 runs (spin-polarised): from 18 s (26 atoms, 12 k-points, light settings) to 77 s (26 atoms, 80 k-points) on 16 vCPUs (Intel Xeon), summing to 2.9 min.", "r²SCAN+U search for the lowest filling of the orbitals, 2 runs (13 atoms, 12 k-points, spin-polarised, light settings): 28 to 60 s each on 4 vCPUs (Intel Xeon).", "r²SCAN+U relaxation (13 atoms, 32 k-points, spin-polarised, 6 steps): 25 s on 16 vCPUs (Intel Xeon).", "r²SCAN+U single point with band energies, 2 runs (13 atoms, 160 k-points, spin-polarised): 29 s (bands at 18 k-points) and 39 s (bands at 84 k-points) on 16 vCPUs (Intel Xeon).", "Together these used 1.8 vCPU-hours."]}}